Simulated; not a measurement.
{"formula": "Ca5PtGe2", "space_group": "I4/mcm", "property": "relaxed structure and formation energy", "method": {"name": "r²SCAN", "program": "our DFT code", "known_error": "On alloys and other crystals with few anions or none in our tests, it missed measured formation enthalpies by 0.05 eV per atom and volumes by 1.5% on average. Its competing phases and elements may have used any of our builds. Put on one zero, their energies agreed within 0.13 meV per atom in nine of ten, but about one magnetic run in fifty ended in another state."}, "notes": ["A learned potential took the relaxation's first steps, and DFT finished it. No distortion of lower symmetry was looked for, except any that an order of spins or orbitals brings, so the crystal may be unstable against one.", "The values with spin–orbit coupling rest on a further run, with no atom moved. All the others leave it out. In our tests on six compounds, our DFT code and VASP differed by 0.01 eV per atom on average in the coupling's effect on the formation energy.", "The hull is built from a list of measured and predicted phases of these elements, in the same method. Most of those were relaxed by a learned potential and then loosely by DFT, which in a few left the potential's cell as it was.", "In our tests the cohesive energies of 22 transition metals missed by 0.4 eV per atom on average, and a compound carries its elements' errors in proportion.", "The states at the Fermi level are averaged over about 0.1 eV.", "A label such as Ca1 counts that element's sites, in the structure's order.", "The formation energy is relative to fcc Ca, fcc Pt and diamond Ge.", "Our list of phases has no other structure of this formula, so none was compared."], "values": {"formation_energy_eV_per_atom": -0.716, "energy_above_hull_meV_per_atom": 83, "cohesive_energy_eV_per_atom": 3.7, "band_gap_eV": 0.0, "states_at_fermi_level_per_eV_per_atom": 0.3, "unenhanced_sommerfeld_coefficient_mJ_per_K2_per_mol_of_atoms": 0.71, "density_g_per_cm3": 4.23, "volume_Å3_per_atom": 26.54, "magnetic_order": "none", "formation_energy_with_spin_orbit_eV_per_atom": -0.703, "band_gap_with_spin_orbit_eV": 0.0, "states_at_fermi_level_with_spin_orbit_per_eV_per_atom": 0.31, "dimensions_of_bonding": 3, "is_polar": false, "nearest_neighbours_Å": {"Ge–Ge": 2.54, "Ca–Ge": 3.04, "Ca–Pt": 3.2}, "neighbours": {"Ca1": "4 Ge at 3.04 Å, 8 Ca at 3.52 Å and 2 Pt at 3.68 Å", "Ca2": "3 Ge (1 at 3.07 and 2 at 3.12 Å), 2 Pt at 3.20 Å and 4 Ca (1 at 3.47, 2 at 3.52 and 1 at 3.80 Å)", "Pt": "10 Ca (8 at 3.20 and 2 at 3.68 Å)", "Ge": "1 Ge at 2.54 Å and 8 Ca (2 at 3.04, 2 at 3.07 and 4 at 3.12 Å)"}, "lowest_mixture_of_other_formulas": [{"formula": "Ca2Ge", "space_group": "Pnma", "share_of_atoms": 0.663, "formation_energy_eV_per_atom": -0.723, "structure_is_from": "the Materials Project"}, {"formula": "Ca10Pt7Ge3", "space_group": "P6_3/mcm", "share_of_atoms": 0.192, "formation_energy_eV_per_atom": -0.977}, {"formula": "Ca3Pt2", "space_group": "R-3", "share_of_atoms": 0.144, "formation_energy_eV_per_atom": -0.911, "structure_is_from": "the Materials Project"}], "energy_above_that_mixture_meV_per_atom": 83}, "structure": {"cell": {"a": 7.595, "c": 14.722}, "sites": [["Ca", "4c", 0, 0, 0], ["Ca", "16l", 0.1767, 0.6767, 0.1448], ["Pt", "4a", 0, 0, 0.25], ["Ge", "8h", 0.382, 0.882, 0]], "relaxed_in": "r²SCAN", "before_relaxation": {"source": "a calculated one from the Alexandria database", "space_group": "I4/mcm", "cell": {"a": 7.623, "c": 14.808}, "sites": [["Ca", "4c", 0, 0, 0], ["Ca", "16l", 0.1763, 0.6763, 0.1456], ["Pt", "4a", 0, 0, 0.25], ["Ge", "8h", 0.3812, 0.8812, 0]]}}, "notes_on_the_results": {"notes": ["No moments survive from a start with parallel spins."]}, "run_times": {"relaxation_and_ground_state": ["The learned potential PET-MAD, first guess at the structure, which DFT may not use (16 atoms): 11 s on 4 vCPUs (AMD EPYC).", "Our DFT code, r²SCAN single point, 4 runs (16 atoms): from 12 s (75 k-points, light settings) to 26 s (3×3×3 k-mesh, spin-polarised) on 4 vCPUs, summing to 85 s.", "Our DFT code, r²SCAN relaxation (16 atoms, 5×5×5 k-mesh, 4 steps): 11 s on 16 vCPUs (AMD EPYC).", "Our DFT code, r²SCAN single point with band energies (16 atoms, 147 k-points, bands at 70 k-points): 13 s on 16 vCPUs (AMD EPYC).", "Our DFT code, r²SCAN single point with density of states (16 atoms, 75 k-points, 600-point k-mesh for the density of states): 12 s on 16 vCPUs (AMD EPYC).", "Our DFT code, r²SCAN+SOC single point with density of states (16 atoms, 75 k-points, 600-point k-mesh for the density of states): 47 s on 16 vCPUs (AMD EPYC).", "Together these used 29 vCPU-minutes."]}}